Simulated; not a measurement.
{"formula": "C6H4KN3O3S", "space_group": "P2_12_12_1", "property": "spin–orbit splittings at the band edges", "method": {"name": "r²SCAN with spin–orbit coupling", "program": "dft", "known_error": "In our tests on 11 semiconductors with no atom heavier than tellurium, r²SCAN's split-off energies were typically 5% under the measured ones (in Carrier and Wei, arXiv:cond-mat/0403409), while its gaps are usually too narrow, and its spin splittings have had only one test against measurement (Sakano et al., arXiv:1205.3005)."}, "notes": ["The bands, and so the gap, were made self-consistent with spin–orbit coupling, with no atom moved.", "Coordinates of k are in the reciprocal axes of the conventional cell.", "The remaining notes are on the crystal's structure and ground state.", "The gap in r²SCAN+rVV10 is typically 20 to 30% too narrow, by our tests."], "values": {"r²SCAN_gap_without_the_coupling_eV": 3.55, "r²SCAN_gap_with_the_coupling_eV": 3.55, "valence_top_at": "Γ", "conduction_bottom_at": "zone-boundary point k = (0.5, 0.5, 0)", "valence_spin_splitting_meV": 0, "valence_spin_splitting_coefficient_α_eV_Å": "under 0.05", "conduction_spin_splitting_meV": 0}, "structure": {"cell": {"a": 5.38, "b": 7.858, "c": 19.03}, "sites": [["K", "4a", 0.0093, 0.1745, 0.2321], ["C", "4a", 0.0596, 0.5358, 0.4512], ["C", "4a", 0.0687, 0.0471, 0.9275], ["C", "4a", 0.1023, 0.5866, 0.52], ["C", "4a", 0.1565, 0.9455, 0.0648], ["C", "4a", 0.171, 0.0924, 0.5124], ["C", "4a", 0.2146, 0.0412, 0.4437], ["O", "4a", 0.0187, 0.795, 0.6597], ["O", "4a", 0.2173, 0.053, 0.7981], ["O", "4a", 0.2291, 0.5256, 0.6791], ["N", "4a", 0.0953, 0.6789, 0.8274], ["N", "4a", 0.094, 0.1436, 0.6518], ["N", "4a", 0.1913, 0.8947, 0.1357], ["H", "4a", 0.0034, 0.1627, 0.5249], ["H", "4a", 0.0805, 0.0687, 0.4028], ["H", "4a", 0.1933, 0.5668, 0.4105], ["H", "4a", 0.2691, 0.6577, 0.5326], ["S", "4a", 0.0047, 0.1092, 0.8397]], "relaxed_in": "r²SCAN+rVV10", "starting_structure": "a measured one from the Crystallography Open Database"}, "ground_state": {"method": "r²SCAN+rVV10", "program": "dft", "energy_above_hull_meV_per_atom": 306, "magnetic_order": "none"}, "notes_on_the_results": {"notes": ["Without the coupling, neither edge is a threefold level that lies clear of the other bands, so no split-off energy is given.", "Spins at the valence edge: the band's two branches lie within 1 meV of each other. Near Γ they have no splitting that is linear in k, or one with a coefficient under 0.05 eV Å.", "Spins at the conduction edge: the band's two branches lie within 1 meV of each other. At the zone-boundary point k = (0.5, 0.5, 0) the level is fourfold, or nearly, so no one linear coefficient describes it."]}, "run_times": {"this_property": ["r²SCAN single point, 2 runs (72 atoms): 16 s (12 k-points) and 21 s (48 k-points) on 16 vCPUs (AMD EPYC).", "r²SCAN single point with band energies, 3 runs (72 atoms, 12 k-points): from 18 s (bands at 10 k-points) to 34 s (bands at 36 k-points) on 16 vCPUs (AMD EPYC), summing to 77 s.", "r²SCAN+SOC single point with band energies (72 atoms, 12 k-points, with a search for the band edges over many further k-points): 4.8 min on 16 vCPUs (AMD EPYC).", "Together these used 1.8 vCPU-hours."]}}